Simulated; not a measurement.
{"formula": "Pt2Sc2O7", "space_group": "Fd-3m", "property": "orbital make-up of the electronic states", "method": {"name": "r²SCAN, with Löwdin's projections of the states", "program": "our DFT code", "known_error": "In our tests on 61 crystals, our DFT code and VASP agreed within 0.05 eV on a centre and 1 point on a share nine times in ten, but another choice of orbitals often changes a share by 10 to 60% of itself, and typically moves a centre by 0.1 eV, or by 0.3 for an early metal's d and 0.7 for a metal's p."}, "notes": ["Our DFT code projects the states on free atoms' orbitals, made orthogonal by Löwdin's method, and our own script averages over energy, so counts and shares are approximate.", "A shell's centre is the mean energy of the middle 80% of its filled states, over all its element's atoms, and its marks are the means around their 10% and 90% points. Its count includes its share of the bonds, so a formally empty shell has one too.", "What a shell has below the lowest energy that is counted, as in the 2s bands of N, O and F, is left out, so its count can be short.", "Energies are from the valence-band top, and states are counted down to −12 eV. A shell may have gaps between its marks, so its centre is a mean and needn't be a level. Weight in a distant band can pull a mark far out, and the centre too.", "The shares of the highest filled and the lowest empty state are means over any states that are degenerate with them. Those within 0.3 eV can differ, since a flatter band nearby can outweigh that state.", "The rest of the states lies in shells that aren't named, such as most elements' outer s, or in no orbital, as between the atoms. Most metals' empty p shells aren't projected on, so their neighbours' counts and shares take in part of that weight.", "The d shell of Sc is wide enough to take in part of the neighbours' states, so its weight in the filled states can be too high.", "These states are calculated without spin–orbit coupling, which would split Pt 5d.", "The remaining notes are on the crystal's structure and ground state.", "In our tests on compounds of Rh, Ir, Pd, Pt or Au with oxygen or a halogen, the gap in r²SCAN was typically 30 to 50% narrower than HSE06's, which may itself be too wide."], "structure": {"origin_choice": 2, "cell": {"a": 9.86}, "sites": [["Pt", "16c", 0, 0, 0], ["Sc", "16d", 0.5, 0.5, 0.5], ["O", "8b", 0.375, 0.375, 0.375], ["O", "48f", 0.3486, 0.125, 0.125]], "relaxed_in": "r²SCAN", "starting_structure": "a calculated one from the Materials Project"}, "values": {"filled_shells": {"Pt 5d": {"electrons_per_atom": 7.6, "centre_eV": -3.5, "lower_mark_eV": -7.1, "upper_mark_eV": -0.5}, "Sc 3d": {"electrons_per_atom": 1.1, "centre_eV": -3.4, "lower_mark_eV": -6.2, "upper_mark_eV": -1.0}, "O 2p": {"electrons_per_atom": 4.9, "centre_eV": -3.57, "lower_mark_eV": -6.7, "upper_mark_eV": -1.0}}, "shares_within_0.3_eV_of_the_valence_band_top_percent": {"Pt 5d": 49, "O 2p": 47, "Sc 3d": 1, "the rest": 3}, "shares_within_0.3_eV_of_the_conduction_band_bottom_percent": {"Pt 5d": 47, "O 2p": 22, "Sc 3d": 20, "the rest": 11}, "shares_of_the_highest_filled_state_percent": {"O 2p": 50, "Pt 5d": 47, "the rest": 2}, "shares_of_the_lowest_empty_state_percent": {"Pt 5d": 47, "Sc 3d": 24, "O 2p": 17, "the rest": 12}}, "ground_state": {"method": "r²SCAN", "program": "our DFT code", "energy_above_hull_meV_per_atom": 0, "magnetic_order": "none"}, "run_times": {"this_property": ["Our DFT code, r²SCAN single point with density of states (22 atoms, 5×5×5 k-mesh, 10×10×10 k-mesh for the density of states): 13 s on 16 vCPUs (AMD EPYC)."]}}